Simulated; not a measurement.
{"formula": "La2TcPt3Si4", "space_group": "P-4m2", "property": "optical response and colour of a metal", "method": {"name": "r²SCAN", "program": "dft", "known_error": "In our tests on 21 metals, its reflectance near 633 nm missed the measured one by 4 percentage points in the median, but by 19 to 28 in copper, TiN and AuAl₂, and in an earlier test by 38 in VN."}, "notes": ["The spectrum is that of independent particles, without local fields or spin–orbit coupling. The free electrons' damping isn't calculated, but taken as 0.1 eV. The transitions between bands are smeared by 0.1 eV, and their lifetimes, which would smooth peaks and dips, are left out.", "A reflectance is a flat surface's at normal incidence, and the colour is that of its mirror reflection in daylight. They and ε are means over polarisations. The film is free-standing and has that mean ε, and the sunlight is AM1.5G. The sphere is far smaller than the wavelength, and a value for a range is a mean over photon energy.", "r²SCAN misplaces the f levels of La, so the transitions from or to them are unreliable.", "The lowest plasmon is taken as the first energy at which ε₁ rises through zero with an ε₂ under 2, or under 5 if that zero is sharp. The strongest peak of energy loss can lie far higher. Over 8 eV ε₁ often grazes zero, so the plasmon can be many eV wide, and another zero could have counted. Its energy hasn't been tested against measurement."], "structure": {"cell": {"a": 4.269, "c": 9.957}, "sites": [["La", "2g", 0, 0.5, 0.256], ["Tc", "1a", 0, 0, 0], ["Pt", "1b", 0.5, 0.5, 0], ["Pt", "2g", 0, 0.5, 0.6215], ["Si", "1c", 0.5, 0.5, 0.5], ["Si", "1d", 0, 0, 0.5], ["Si", "2g", 0, 0.5, 0.8769]], "relaxed_in": "r²SCAN", "starting_structure": "a calculated one from the Alexandria database"}, "values": {"unscreened_plasma_energy_of_free_electrons_eV": 3.39, "least_unscreened_plasma_energy_over_polarisations_eV": 1.84, "polarisation_of_plasmon_and_onset": "across c", "lowest_plasmon_eV": 16.25, "interband_onset_eV": null, "reflectance_percent": {"450 nm": 46, "550 nm": 49, "633 nm": 54, "650 nm": 53}, "permittivity_at_633_nm": {"ε1": 2.7, "ε2": 23}, "interband_ε2": {"0.5 eV": 38, "0.75 eV": 39, "1 eV": 30, "1.25 eV": 25, "1.5 eV": 18, "2 eV": 22, "3 eV": 11, "5 eV": 9.8}, "colour_CIELAB": {"L*": 76, "a*": 4, "b*": 4, "C*": 5}, "sunlight_absorbed_by_an_opaque_piece_percent": 47, "daylight_through_a_10_nm_film_percent": 26, "width_of_hyperbolic_range_eV": 0.0, "absorption_of_a_small_sphere_in_water_um2_per_um3": {"400 to 700 nm": 16, "700 to 1350 nm": 5.7}, "mean_interband_ε2_from_800_to_2500_nm": 30}, "ground_state": {"method": "r²SCAN", "program": "dft", "energy_above_hull_meV_per_atom": 0, "magnetic_order": "none"}, "notes_on_the_results": {"notes": ["The free electrons' plasma energy is 3.39 eV (3.9 across c and 1.8 along c). The plasmon is given for light polarised across c, where the crystal conducts best. That polarisation's ε₁ first rises through zero at 1.07 eV, but with an ε₂ of 23 that is too damped to count as a plasmon. The lowest zero that is sharp, or has little loss, is the plasmon at 16.25 eV.", "Up to 8 eV, the mean ε₂ of the transitions between bands has local peaks of 38 at 0.7 eV and 10 at 4.8 eV. For light polarised across c, the ε₂ of the transitions between bands is already over 1 at 0.3 eV, the lowest energy that is looked at, so no onset is given. A clear window, in which it stays under 1 just above the plasmon, is looked for only where the plasmon lies under 5 eV.", "The absorption of a small sphere of it in water has no strong, clear peak between 0.5 and 5 eV, but rises to 45 μm² per μm³ by 5 eV. The sphere's plasmon needs ε₁ near −3.5 and a small ε₂.", "From 5.83 eV to 7.21 eV, ε₁ is negative for one polarisation and positive for another, and that is the widest of several such stretches. But to count as hyperbolic it has to be larger in size than ε₂ in both, and no such range is 0.05 eV wide. Within that stretch it comes nearest at 6.44 eV, where ε is 2.0 + 7.5i across c and −1.7 + 7.3i along c."]}, "run_times": {"this_property": ["r²SCAN single point with independent-particle optics (10 atoms, 294 k-points, 147-point k-mesh for the optics, 154 bands, k·p interpolation between the k-points): 2.1 min on 4 vCPUs (Intel Xeon)."]}}